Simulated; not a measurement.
{"formula": "Zn3O(SO4)2", "space_group": "Cmcm", "property": "effective masses", "method": {"name": "r²SCAN without spin–orbit coupling or phonons, as the bare bands' conductivity masses, averaged over each edge's carriers at 300 K", "program": "The DFT code and BoltzTraP2 26.3.1", "known_error": "In our tests against HSE06 with spin–orbit coupling, r²SCAN's mean masses were 8% off for the electrons of 12 semiconductors and 13% off for the holes of nine, which were mostly too light."}, "notes": ["A carrier's mass is the harmonic mean over directions.", "The distance to the next band is the least at one k-point, among the states within 0.1 eV of the edge.", "The remaining notes are on the crystal's structure and ground state.", "The gap in r²SCAN is typically 20 to 30% too narrow, by our tests."], "values": {"electron_mass_mₑ": 0.46, "electron_masses_by_direction_mₑ": {"along c": 0.43, "along a": 0.46, "along b": 0.49}, "electron_density_of_states_mass_mₑ": 0.45, "effective_density_of_conduction_states_at_300_K_per_cm3": 7.7e+18, "conduction_bottom_at": "Γ", "distance_to_the_next_conduction_band_eV": 1.81, "hole_mass_mₑ": 2.5, "hole_masses_by_direction_mₑ": {"along c": 1.7, "along a": 2.3, "along b": 6.0}, "hole_density_of_states_mass_mₑ": 2.6, "effective_density_of_valence_states_at_300_K_per_cm3": 1e+20, "valence_top_at": "Γ", "distance_to_the_next_valence_band_eV": 0.32}, "structure": {"cell": {"a": 14.119, "b": 7.375, "c": 6.653}, "sites": [["Zn", "4a", 0, 0, 0], ["Zn", "8g", 0.121, 0.2591, 0.25], ["S", "8g", 0.1463, 0.6956, 0.25], ["O", "4c", 0, 0.1257, 0.25], ["O", "8g", 0.0996, 0.5176, 0.25], ["O", "8g", 0.2492, 0.6677, 0.25], ["O", "16h", 0.1158, 0.2001, 0.5702]], "relaxed_in": "r²SCAN", "starting_structure": "a calculated one from the Materials Cloud three-dimensional crystals database, as copied in the data set Massive Atomic Diversity"}, "ground_state": {"method": "r²SCAN", "program": "dft", "energy_above_hull_meV_per_atom": 7, "magnetic_order": "none"}, "run_times": {"this_property": ["r²SCAN single point with band energies, 6 runs (28 atoms, 36 k-points): from 7 s (bands at 36 k-points) to 25 s (bands at 320 k-points) on 16 vCPUs (AMD EPYC), summing to 95 s.", "BoltzTraP2, band interpolation and Boltzmann transport (28 atoms, 5 bands, 285 irreducible k-points): 8 s on 4 vCPUs (Intel Xeon).", "Together these used 26 vCPU-minutes."]}}